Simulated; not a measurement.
{"formula": "VMnAl", "space_group": "I4mm", "property": "electric field gradients and quadrupole couplings", "method": {"name": "r²SCAN", "program": "dft", "known_error": "In our tests on 74 crystals, none a known magnet or with a U, 83 quadrupole couplings lay typically 10% from the measured ones, but small ones can be far off, and in four salts with nearly degenerate d orbitals Fe's Mössbauer splittings were mostly 1.6 to 3 times too large."}, "notes": ["The gradients are for atoms at rest. Vzz is the tensor's principal value of largest size. A coupling is the size of eQVzz/h, for the isotope's tabulated quadrupole moment Q (Stone, IAEA, INDC(NDS)-0833, 2021).", "The gradients are those of the magnetic state, whose order, uneven filling of the orbitals or slight distortion can give a site a gradient or an asymmetry that the structure's symmetry forbids. Where it makes a site's atoms differ, the largest is given. An NQR line leaves out the hyperfine field of that order, which would split it.", "The remaining notes are on the crystal's structure and ground state.", "r²SCAN can give a metal moments that are too large, or that the real one lacks, and can choose the wrong order.", "r²SCAN's large moments on V made several metals' volumes over 5% too large in our tests."], "caution": "Some of these results are doubtful; see the notes after them.", "structure": {"cell": {"a": 3.086, "c": 8.77}, "sites": [["V", "2a", 0, 0, 0], ["Mn", "2a", 0, 0, 0.3529], ["Al", "2a", 0, 0, 0.6787]], "relaxed_in": "r²SCAN", "starting_structure": "a calculated one from the Open Quantum Materials Database"}, "values": {"sites": {"V": {"Vzz_1e21_V_per_m2": 1.09, "asymmetry": 0.0, "isotope": "51V", "quadrupole_coupling_size_MHz": 1.37, "highest_NQR_line_MHz": 0.294}, "Mn": {"Vzz_1e21_V_per_m2": -1.11, "asymmetry": 0.0, "isotope": "55Mn", "quadrupole_coupling_size_MHz": 8.87, "highest_NQR_line_MHz": 2.66}, "Al": {"Vzz_1e21_V_per_m2": -0.92, "asymmetry": 0.0, "Vzz_axis": "along c (along its bonds to Mn and V)", "isotope": "27Al", "quadrupole_coupling_size_MHz": 3.25, "highest_NQR_line_MHz": 0.974}}}, "ground_state": {"method": "r²SCAN", "program": "dft", "energy_above_hull_meV_per_atom": 31, "magnetic_order": "antiferromagnetic"}, "notes_on_the_results": {"notes": ["By Löwdin's projections, Al's p orbital along the axis of Vzz holds 0.97 electrons, and the two across it 0.86 each on average. These counts move charge from anions to cations, so they compare only between sites with like neighbours, and to about 0.03 electron. In our tests an imbalance of under 0.2 electron followed the gradient poorly.", "At V and Mn, a coarser mesh of k-points may change the gradient by up to a quarter, or by 0.04 × 10²¹ V/m² where it is small.", "The remaining notes are on the crystal's structure and ground state.", "Against the structure on which the magnetic orders were first compared, the lowest one's relaxation strains the crystal by up to 3.5%."]}, "run_times": {"this_property": ["r²SCAN single point with electric field gradients, 2 runs (6 atoms, spin-polarised): 19 s (2,250 k-points) and 28 s (4,732 k-points) on 16 vCPUs (AMD EPYC).", "r²SCAN single point (6 atoms, 968 k-points, spin-polarised): 33 s on 4 vCPUs (AMD EPYC).", "Together these used 15 vCPU-minutes."]}}